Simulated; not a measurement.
{"formula": "Ca5Cu2Sn5", "space_group": "Immm", "property": "Mössbauer parameters", "of": {"nucleus": "119Sn"}, "method": {"name": "r²SCAN", "program": "dft", "known_error": "In our tests its isomer shifts missed 27 measured ones by 0.12 mm/s on average, and its splittings were typically a quarter off, and too large for tin(II)."}, "notes": ["The parameters are for atoms at rest. Velocities are for the γ ray of 23.87 keV. The splitting has the sign of eQVzz, for the excited level's tabulated quadrupole moment Q of −132 mb (Stone, IAEA, INDC(NDS)-0833, 2021). A site's number counts its element's sites in the structure's order.", "The isomer shift is against CaSnO₃ or SnO₂, from the density at the nucleus by a straight line that is fitted to the measured shifts of 27 sites. How well it ranks similar crystals hasn't been tested.", "Spin–orbit coupling is left out, which can move the gradients at and beside Sn. In our tests it moved some heavy elements' by next to nothing, and Bi's in Bi₂Se₃ by over half."], "values": {"sites": {"Sn1": {"isomer_shift_mm_per_s": 2.12, "quadrupole_splitting_mm_per_s": 1.45, "Vzz_1e21_V_per_m2": -17.5, "asymmetry": 0.0, "Vzz_axis": "along a"}, "Sn2": {"isomer_shift_mm_per_s": 2.06, "quadrupole_splitting_mm_per_s": 1.99, "Vzz_1e21_V_per_m2": -22.9, "asymmetry": 0.56, "Vzz_axis": "along a"}, "Sn3": {"isomer_shift_mm_per_s": 1.86, "quadrupole_splitting_mm_per_s": -1.46, "Vzz_1e21_V_per_m2": 17.6, "asymmetry": 0.16, "Vzz_axis": "along c"}}, "mean_isomer_shift_mm_per_s": 1.99}, "structure": {"cell": {"a": 4.742, "b": 9.986, "c": 12.946}, "sites": [["Ca", "2a", 0, 0, 0], ["Ca", "8l", 0, 0.3117, 0.1463], ["Cu", "4j", 0.5, 0, 0.1576], ["Sn", "2c", 0.5, 0.5, 0], ["Sn", "4h", 0, 0.3088, 0.5], ["Sn", "4i", 0, 0, 0.2542]], "relaxed_in": "r²SCAN", "starting_structure": "a calculated one from the Alexandria database"}, "ground_state": {"method": "r²SCAN", "program": "dft", "energy_above_hull_meV_per_atom": 72, "magnetic_order": "none"}, "notes_on_the_results": {"notes": ["By Löwdin's projections, Sn1's valence shell holds 1.46 s and 2.82 p electrons, of which the p orbital along the axis of Vzz holds 1.19 electrons, and the two across it 0.82 each on average; Sn2's valence shell holds 1.47 s and 3.24 p electrons, of which the p orbital along the axis of Vzz holds 1.26 electrons, and the two across it 0.99 each on average; Sn3's valence shell holds 1.46 s and 3.42 p electrons, of which the p orbital along the axis of Vzz holds 0.94 electrons, and the two across it 1.24 each on average. These counts move charge from anions to cations, so they compare only between sites with like neighbours, and to about 0.03 electron. In our tests such counts followed large changes of a gradient, but not always those of about 10%. In a few test crystals an s electron was worth about +3.6 mm/s of shift, and a p electron −0.4.", "The remaining notes are on the crystal's structure and ground state.", "The crystal's relaxation began in space group C2/m with 12 atoms in the primitive cell, and ended within 0.03 Å of the higher symmetry of space group Immm."]}, "run_times": {"this_property": ["r²SCAN single point with electric field gradients, 2 runs (12 atoms): 7 s (288 k-points) and 27 s (640 k-points) on 16 vCPUs.", "r²SCAN single point (12 atoms, 288 k-points): 21 s on 16 vCPUs (AMD EPYC).", "Together these used 15 vCPU-minutes."]}}